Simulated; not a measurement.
{"series": "ZrO2 with n Ca on cation sites and n anion vacancies, in a cell of 32 formula units, as a (111) film at 0% strain", "what_changes": "the number n", "about": "These values are gathered from the members' own records, and the series may have further members that aren't given here. A pair of members is compared in the methods that have both. The methods disagree on it if two put it in opposite orders, each by more than any stated margin, and it's otherwise too close to tell if one is within that margin. Signs are counted likewise. A percentage is null where the mean size is within the margin. Agreement between methods doesn't show that they're right.", "quantities": [{"quantity": "the monoclinic (P2₁/c) phase's energy over that of the polar phase in the film's named orientation, in meV per formula unit", "methods_and_checks": ["DFT, from structures that the learned potential PET-MAD proposed. Each semilocal functional has its own relaxations, and any other method is a single point on those of r²SCAN+rVV10. A film is a bulk cell, strained from its own composition's stress-free polar phase. This phase takes its lowest orientation on that plane in r²SCAN+rVV10, while the polar one that it's set against isn't turned. The other methods mostly keep that orientation, which needn't be their lowest. The nearest checks against measurements follow, for r²SCAN+rVV10. The tetragonal phase's energy over the monoclinic's at 0 K, against the heats of that change in hot HfO2 and ZrO2: 28% too high on 2 values (mark 30%); the change is 98% off. This missed our marks. Whether the dopants with which one lab found a high remanent polarisation (Y, La, Sr, Ba, Nd, Sm and Er) favour polar over monoclinic HfO2, at 6.25%, more than those with a low one (Al, Ga, In, Mg, Co and Ni): 42 of 42 pairs go the right way. This met our marks. The order within either group wasn't tested. Which way HfO2's phases move with more Y, Sr, Ba, Mg or Ce, against experiment: 5 of 6 go the right way. This met our marks. The wrong one is Mg's."], "members": [{"member": "n = 0 (Zr32O64)", "note": "Its own record lists a doubt. The cell that is listed as the monoclinic phase is strongly distorted, and lies 37% of the way to the tetragonal phase.", "r²SCAN": 27.6, "PBEsol": 36.7, "LDA": 58.0, "HSE06": 16.1}, {"member": "n = 1 (Zr31CaO63)", "r²SCAN+rVV10": 57.0, "r²SCAN": 57.5, "PBEsol": 51.6, "LDA": 56.7, "HSE06": 62.5}, {"member": "n = 2 (Zr30Ca2O62)", "note": "The polar phase isn't kept in LDA. Its own record lists a doubt. The cell that is listed as the polar phase is strongly distorted, and lies 43% of the way to the tetragonal phase. The cell that is listed as the monoclinic phase is strongly distorted, and lies 30% of the way to the polar phase.", "r²SCAN": 79.9, "PBEsol": 74.7, "HSE06": 84.7}]}, {"quantity": "the tetragonal (P4₂/nmc) phase's energy over that of the polar phase in the film's named orientation, in meV per formula unit", "methods_and_checks": ["DFT, from structures that the learned potential PET-MAD proposed. Each semilocal functional has its own relaxations, and any other method is a single point on those of r²SCAN+rVV10. A film is a bulk cell, strained from its own composition's stress-free polar phase. This phase takes its lowest orientation on that plane in r²SCAN+rVV10, while the polar one that it's set against isn't turned. The other methods mostly keep that orientation, which needn't be their lowest. The nearest checks against measurements follow, for r²SCAN+rVV10. The tetragonal phase's energy over the monoclinic's at 0 K, against the heats of that change in hot HfO2 and ZrO2: 28% too high on 2 values (mark 30%); the change is 98% off. This missed our marks. Whether the dopants with which one lab found a high remanent polarisation (Y, La, Sr, Ba, Nd, Sm and Er) favour polar over monoclinic HfO2, at 6.25%, more than those with a low one (Al, Ga, In, Mg, Co and Ni): 42 of 42 pairs go the right way. This met our marks. The order within either group wasn't tested. Which way HfO2's phases move with more Y, Sr, Ba, Mg or Ce, against experiment: 5 of 6 go the right way. This met our marks. The wrong one is Mg's."], "members": [{"member": "n = 0 (Zr32O64)", "r²SCAN+rVV10": 27.8, "r²SCAN": 31.0, "PBEsol": 27.1, "LDA": 12.6, "HSE06": 32.5}, {"member": "n = 1 (Zr31CaO63)", "r²SCAN+rVV10": 14.5, "r²SCAN": 19.4, "PBEsol": 14.7, "LDA": -1.6, "HSE06": 20.9}, {"member": "n = 2 (Zr30Ca2O62)", "note": "The polar phase isn't kept in LDA. Its own record lists a doubt. The cell that is listed as the polar phase is strongly distorted, and lies 43% of the way to the tetragonal phase. Of the Hf and Zr that could have eight bonds in the tetragonal cell, fewer keep them in r²SCAN (62%) than in r²SCAN+rVV10 (93%). So that cell has distorted there, and part of the difference between the functionals is one of structure.", "PBEsol": -15.5, "HSE06": -11.4}]}, {"quantity": "the best-oriented polar phase's energy over that of the polar phase in the film's named orientation, in meV per formula unit", "methods_and_checks": ["DFT, from structures that the learned potential PET-MAD proposed. Each semilocal functional has its own relaxations, and any other method is a single point on those of r²SCAN+rVV10. A film is a bulk cell, strained from its own composition's stress-free polar phase. This phase takes its lowest orientation on that plane in r²SCAN+rVV10, while the polar one that it's set against isn't turned. The other methods mostly keep that orientation, which needn't be their lowest. The nearest checks against measurements follow, for r²SCAN+rVV10. The tetragonal phase's energy over the monoclinic's at 0 K, against the heats of that change in hot HfO2 and ZrO2: 28% too high on 2 values (mark 30%); the change is 98% off. This missed our marks. Whether the dopants with which one lab found a high remanent polarisation (Y, La, Sr, Ba, Nd, Sm and Er) favour polar over monoclinic HfO2, at 6.25%, more than those with a low one (Al, Ga, In, Mg, Co and Ni): 42 of 42 pairs go the right way. This met our marks. The order within either group wasn't tested. Which way HfO2's phases move with more Y, Sr, Ba, Mg or Ce, against experiment: 5 of 6 go the right way. This met our marks. The wrong one is Mg's."], "members": [{"member": "n = 0 (Zr32O64)", "r²SCAN+rVV10": 0.0, "r²SCAN": 0.0, "PBEsol": 0.0, "LDA": 0.0, "HSE06": 0.0}, {"member": "n = 1 (Zr31CaO63)", "r²SCAN+rVV10": 0.0, "r²SCAN": 0.0, "PBEsol": 0.0, "LDA": 0.0, "HSE06": 0.0}, {"member": "n = 2 (Zr30Ca2O62)", "note": "The polar phase isn't kept in LDA. Its own record lists a doubt. The cell that is listed as the polar phase is strongly distorted, and lies 43% of the way to the tetragonal phase. The cell that is listed as the best-oriented polar phase is strongly distorted, and lies 43% of the way to the tetragonal phase.", "r²SCAN+rVV10": 0.0, "r²SCAN": 0.0, "PBEsol": 0.0, "HSE06": 0.0}], "agreement": {"margin": 2.0, "all methods": {"on_each_member's_sign": {"agree": 0, "disagree": 0, "too_close_to_tell": 3}, "on_each_pair's_order": {"agree": 0, "disagree": 0, "too_close_to_tell": 3}}, "r²SCAN against r²SCAN+rVV10": {"on_each_member's_sign": {"agree": 0, "disagree": 0, "too_close_to_tell": 3}, "on_each_pair's_order": {"agree": 0, "disagree": 0, "too_close_to_tell": 3}, "mean_difference": 0.0, "mean_absolute_difference_as_percent_of_the_mean_size": null, "mean_absolute_difference_in_changes_between_members_as_percent_of_their_mean_size": null}, "PBEsol against r²SCAN+rVV10": {"on_each_member's_sign": {"agree": 0, "disagree": 0, "too_close_to_tell": 3}, "on_each_pair's_order": {"agree": 0, "disagree": 0, "too_close_to_tell": 3}, "mean_difference": 0.0, "mean_absolute_difference_as_percent_of_the_mean_size": null, "mean_absolute_difference_in_changes_between_members_as_percent_of_their_mean_size": null}, "HSE06 against r²SCAN+rVV10": {"on_each_member's_sign": {"agree": 0, "disagree": 0, "too_close_to_tell": 3}, "on_each_pair's_order": {"agree": 0, "disagree": 0, "too_close_to_tell": 3}, "mean_difference": 0.0, "mean_absolute_difference_as_percent_of_the_mean_size": null, "mean_absolute_difference_in_changes_between_members_as_percent_of_their_mean_size": null}, "LDA against r²SCAN+rVV10": {"on_each_member's_sign": {"agree": 0, "disagree": 0, "too_close_to_tell": 2}, "on_each_pair's_order": {"agree": 0, "disagree": 0, "too_close_to_tell": 1}, "mean_difference": 0.0, "mean_absolute_difference_as_percent_of_the_mean_size": null, "mean_absolute_difference_in_changes_between_members_as_percent_of_their_mean_size": null}}}, {"quantity": "the polar phase's gap, in eV", "methods_and_checks": ["DFT, from structures that the learned potential PET-MAD proposed. Each semilocal functional has its own relaxations, and any other method is a single point on those of r²SCAN+rVV10. A film is a bulk cell, strained from its own composition's stress-free polar phase. The gap counts a defect's level. The nearest checks against measurements follow. The HSE06 gap, against a film of Hf0.5Zr0.5O2: 6% too high on 1 value (mark 10%). This met our marks."], "members": [{"member": "n = 0 (Zr32O64)", "r²SCAN+rVV10": 4.4, "r²SCAN": 4.4, "PBEsol": 3.87, "LDA": 3.9, "HSE06": 5.52}, {"member": "n = 1 (Zr31CaO63)", "r²SCAN+rVV10": 3.89, "r²SCAN": 3.95, "PBEsol": 3.49, "LDA": 3.46, "HSE06": 5.02}, {"member": "n = 2 (Zr30Ca2O62)", "note": "The polar phase isn't kept in LDA. Its own record lists a doubt. The cell that is listed as the polar phase is strongly distorted, and lies 43% of the way to the tetragonal phase.", "r²SCAN+rVV10": 4.21, "r²SCAN": 4.22, "PBEsol": 3.71, "HSE06": 5.33}], "agreement": {"margin": 0.03, "all methods": {"on_each_member's_sign": {"agree": 3, "disagree": 0}, "on_each_pair's_order": {"agree": 3, "disagree": 0}}, "r²SCAN against r²SCAN+rVV10": {"on_each_member's_sign": {"agree": 3, "disagree": 0}, "on_each_pair's_order": {"agree": 3, "disagree": 0}, "mean_difference": 0.0233, "mean_absolute_difference_as_percent_of_the_mean_size": 0.6, "mean_absolute_difference_in_changes_between_members_as_percent_of_their_mean_size": 11.8}, "PBEsol against r²SCAN+rVV10": {"on_each_member's_sign": {"agree": 3, "disagree": 0}, "on_each_pair's_order": {"agree": 3, "disagree": 0}, "mean_difference": -0.477, "mean_absolute_difference_as_percent_of_the_mean_size": 11.4, "mean_absolute_difference_in_changes_between_members_as_percent_of_their_mean_size": 25.5}, "HSE06 against r²SCAN+rVV10": {"on_each_member's_sign": {"agree": 3, "disagree": 0}, "on_each_pair's_order": {"agree": 3, "disagree": 0}, "mean_difference": 1.12, "mean_absolute_difference_as_percent_of_the_mean_size": 27.0, "mean_absolute_difference_in_changes_between_members_as_percent_of_their_mean_size": 2.0}, "LDA against r²SCAN+rVV10": {"on_each_member's_sign": {"agree": 2, "disagree": 0}, "on_each_pair's_order": {"agree": 1, "disagree": 0}, "mean_difference": -0.465, "mean_absolute_difference_as_percent_of_the_mean_size": 11.2, "mean_absolute_difference_in_changes_between_members_as_percent_of_their_mean_size": 13.7}}}, {"quantity": "the barrier to uniform reversal by the tetragonal structure, in meV per formula unit", "methods_and_checks": ["DFT, from structures that the learned potential PET-MAD proposed. Each semilocal functional has its own relaxations, and any other method is a single point on those of r²SCAN+rVV10. A film is a bulk cell, strained from its own composition's stress-free polar phase. A barrier is its top over the starting state, so it leaves out the larger climb from any lower structure on the way. Barriers have no measured values. The nearest checks against measurements follow, for r²SCAN+rVV10. The steepest slope of a uniform reversal's energy against its polarisation, on the route where it's least, against the coercive fields along c of (111) HfO2 films with Ce, Y or Zr: 7.7 times as large on 5 values (mark 50%). This missed our marks. Films switch by nuclei and moving walls."], "members": [{"member": "n = 0 (Zr32O64)", "r²SCAN+rVV10": 42.7, "r²SCAN": 41.2, "PBEsol": 42.0, "LDA": 39.8, "HSE06": 41.2}, {"member": "n = 1 (Zr31CaO63)", "r²SCAN+rVV10": 32.5, "r²SCAN": 31.8, "PBEsol": 31.8, "LDA": 28.4, "HSE06": 30.9}, {"member": "n = 2 (Zr30Ca2O62)", "note": "No value, as the reversed state relaxed to a structure nearer to the tetragonal phase."}], "agreement": {"margin": 2.0, "all methods": {"on_each_member's_sign": {"agree": 2, "disagree": 0}, "on_each_pair's_order": {"agree": 1, "disagree": 0}}, "r²SCAN against r²SCAN+rVV10": {"on_each_member's_sign": {"agree": 2, "disagree": 0}, "on_each_pair's_order": {"agree": 1, "disagree": 0}, "mean_difference": -1.1, "mean_absolute_difference_as_percent_of_the_mean_size": 2.9, "mean_absolute_difference_in_changes_between_members_as_percent_of_their_mean_size": 7.8}, "PBEsol against r²SCAN+rVV10": {"on_each_member's_sign": {"agree": 2, "disagree": 0}, "on_each_pair's_order": {"agree": 1, "disagree": 0}, "mean_difference": -0.7, "mean_absolute_difference_as_percent_of_the_mean_size": 1.9, "mean_absolute_difference_in_changes_between_members_as_percent_of_their_mean_size": 0.0}, "LDA against r²SCAN+rVV10": {"on_each_member's_sign": {"agree": 2, "disagree": 0}, "on_each_pair's_order": {"agree": 1, "disagree": 0}, "mean_difference": -3.5, "mean_absolute_difference_as_percent_of_the_mean_size": 9.3, "mean_absolute_difference_in_changes_between_members_as_percent_of_their_mean_size": 11.8}, "HSE06 against r²SCAN+rVV10": {"on_each_member's_sign": {"agree": 2, "disagree": 0}, "on_each_pair's_order": {"agree": 1, "disagree": 0}, "mean_difference": -1.55, "mean_absolute_difference_as_percent_of_the_mean_size": 4.1, "mean_absolute_difference_in_changes_between_members_as_percent_of_their_mean_size": 1.0}}}, {"quantity": "the barrier to uniform reversal across the cation planes, in meV per formula unit", "methods_and_checks": ["DFT, from structures that the learned potential PET-MAD proposed. Each semilocal functional has its own relaxations, and any other method is a single point on those of r²SCAN+rVV10. A film is a bulk cell, strained from its own composition's stress-free polar phase. A barrier is its top over the starting state, so it leaves out the larger climb from any lower structure on the way. Barriers have no measured values. The nearest checks against measurements follow, for r²SCAN+rVV10. The steepest slope of a uniform reversal's energy against its polarisation, on the route where it's least, against the coercive fields along c of (111) HfO2 films with Ce, Y or Zr: 7.7 times as large on 5 values (mark 50%). This missed our marks. Films switch by nuclei and moving walls."], "members": [{"member": "n = 0 (Zr32O64)", "r²SCAN+rVV10": 133.0, "r²SCAN": 145.4, "PBEsol": 138.3, "LDA": 137.2, "HSE06": 166.5}, {"member": "n = 1 (Zr31CaO63)", "r²SCAN+rVV10": 133.4, "r²SCAN": 144.0, "PBEsol": 136.7, "LDA": 136.6, "HSE06": 163.2}, {"member": "n = 2 (Zr30Ca2O62)", "note": "The polar phase isn't kept in LDA. Its own record lists a doubt. The cell that is listed as the polar phase is strongly distorted, and lies 43% of the way to the tetragonal phase.", "r²SCAN": 160.2, "PBEsol": 152.7, "HSE06": 179.1}]}, {"quantity": "the barrier on the lowest free path found, in meV per formula unit", "methods_and_checks": ["DFT, from structures that the learned potential PET-MAD proposed. Each semilocal functional has its own relaxations, and any other method is a single point on those of r²SCAN+rVV10. A film is a bulk cell, strained from its own composition's stress-free polar phase. A barrier is its top over the starting state, so it leaves out the larger climb from any lower structure on the way. On a free path the rows of atoms needn't reverse in step, so its barrier depends on the cell's size. The main method is r²SCAN+rVV10. The other methods have only the saddle that is highest in the main one. Barriers have no measured values. The nearest checks against measurements follow, for r²SCAN+rVV10. The steepest slope of a uniform reversal's energy against its polarisation, on the route where it's least, against the coercive fields along c of (111) HfO2 films with Ce, Y or Zr: 7.7 times as large on 5 values (mark 50%). This missed our marks. Films switch by nuclei and moving walls."], "members": [{"member": "n = 0 (Zr32O64)", "r²SCAN+rVV10": 42.4, "r²SCAN": 41.0, "PBEsol": 41.7, "LDA": 39.4, "HSE06": 40.9}, {"member": "n = 1 (Zr31CaO63)", "r²SCAN+rVV10": 27.2, "r²SCAN": 27.7, "PBEsol": 26.8, "LDA": 21.1, "HSE06": 27.2}, {"member": "n = 2 (Zr30Ca2O62)", "note": "The polar phase isn't kept in LDA. Not every route had a reversed state to search towards. Its own record lists a doubt. The cell that is listed as the polar phase is strongly distorted, and lies 43% of the way to the tetragonal phase.", "r²SCAN": 55.7, "PBEsol": 54.1, "HSE06": 57.1}]}, {"quantity": "the polarisation that reverses by the tetragonal structure, in μC/cm²", "methods_and_checks": ["DFT, from structures that the learned potential PET-MAD proposed. Each semilocal functional has its own relaxations, and any other method is a single point on those of r²SCAN+rVV10. A film is a bulk cell, strained from its own composition's stress-free polar phase. The nearest checks against measurements follow, for r²SCAN+rVV10. The polarisation by the tetragonal route, against spontaneous ones inferred from Y-doped HfO2 films: 12% off on 3 values (mark 20%). This met our marks. That polarisation, against √3 times the remanent one of (111) HfO2 films with Ce, Y or Zr: 2.1 times as large on 5 values (mark 20%); the changes are 46% off; 2 of 2 go the right way. This missed our marks. A remanent value counts only the part of a film that is polar and switches."], "members": [{"member": "n = 0 (Zr32O64)", "r²SCAN+rVV10": 53.7, "r²SCAN": 51.7, "PBEsol": 54.5, "LDA": 56.4}, {"member": "n = 1 (Zr31CaO63)", "r²SCAN+rVV10": 48.5, "r²SCAN": 46.8, "PBEsol": 49.4, "LDA": 50.9}, {"member": "n = 2 (Zr30Ca2O62)", "note": "No value, as the reversed state relaxed to a structure nearer to the tetragonal phase."}], "agreement": {"margin": 0.3, "all methods": {"on_each_member's_sign": {"agree": 2, "disagree": 0}, "on_each_pair's_order": {"agree": 1, "disagree": 0}}, "r²SCAN against r²SCAN+rVV10": {"on_each_member's_sign": {"agree": 2, "disagree": 0}, "on_each_pair's_order": {"agree": 1, "disagree": 0}, "mean_difference": -1.85, "mean_absolute_difference_as_percent_of_the_mean_size": 3.6, "mean_absolute_difference_in_changes_between_members_as_percent_of_their_mean_size": 5.8}, "PBEsol against r²SCAN+rVV10": {"on_each_member's_sign": {"agree": 2, "disagree": 0}, "on_each_pair's_order": {"agree": 1, "disagree": 0}, "mean_difference": 0.85, "mean_absolute_difference_as_percent_of_the_mean_size": 1.7, "mean_absolute_difference_in_changes_between_members_as_percent_of_their_mean_size": 1.9}, "LDA against r²SCAN+rVV10": {"on_each_member's_sign": {"agree": 2, "disagree": 0}, "on_each_pair's_order": {"agree": 1, "disagree": 0}, "mean_difference": 2.55, "mean_absolute_difference_as_percent_of_the_mean_size": 5.0, "mean_absolute_difference_in_changes_between_members_as_percent_of_their_mean_size": 5.8}}}, {"quantity": "the polarisation that reverses across the cation planes, in μC/cm²", "methods_and_checks": ["DFT, from structures that the learned potential PET-MAD proposed. Each semilocal functional has its own relaxations, and any other method is a single point on those of r²SCAN+rVV10. A film is a bulk cell, strained from its own composition's stress-free polar phase. The nearest checks against measurements follow, for r²SCAN+rVV10. The polarisation by the tetragonal route, against spontaneous ones inferred from Y-doped HfO2 films: 12% off on 3 values (mark 20%). This met our marks. That polarisation, against √3 times the remanent one of (111) HfO2 films with Ce, Y or Zr: 2.1 times as large on 5 values (mark 20%); the changes are 46% off; 2 of 2 go the right way. This missed our marks. A remanent value counts only the part of a film that is polar and switches."], "members": [{"member": "n = 0 (Zr32O64)", "r²SCAN+rVV10": 66.4, "r²SCAN": 67.8, "PBEsol": 66.2, "LDA": 66.1}, {"member": "n = 1 (Zr31CaO63)", "r²SCAN+rVV10": 65.3, "r²SCAN": 66.6, "PBEsol": 65.2, "LDA": 65.4}, {"member": "n = 2 (Zr30Ca2O62)", "note": "The polar phase isn't kept in LDA. Its own record lists a doubt. The cell that is listed as the polar phase is strongly distorted, and lies 43% of the way to the tetragonal phase.", "r²SCAN": 76.5, "PBEsol": 76.5}]}]}